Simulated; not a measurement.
{"film": "amorphous In–Ga oxide (In:Ga = 3:1)", "defect": "an oxygen vacancy", "method": "Plane-wave PAW DFT in VASP 6.6.1, with the potentials In_d, Ga_d_GW, Zn, O and H, at 450 eV, in a periodic amorphous cell of about 72 metal atoms, made self-consistent at the one k-point (¼, ¼, ¼). Each run begins with a rough one in PBEsol, which in a charged cell gives a BRMIX warning, as it starts from neutral atoms. Every run is a single point at a structure that r²SCAN relaxed in our DFT code, in a cell that a learned potential had quenched. A defect's structure is a minimum from a search about one site. It needn't be the lowest there, nor its charge the stable one. The cell has one defect for about 100 O, and a uniform background cancels any charge. Its O are matched to the perfect film's by the least movement, which also names any vacant site, and a distance from the defect is from the nearest of that site and its H. r²SCAN and LAK are meta-GGAs, and HSE06 is a screened hybrid. A hyperfine coupling, as ESR or ENDOR sees it, is between the cell's one unpaired electron and a nucleus, with the atoms at rest, scalar relativity and no spin–orbit coupling. It has an isotropic (Fermi contact) part and a dipolar one, and its principal values include both. The core's polarisation is included for O, and left out for the metals. The nuclear g-factors are 5.586 for ¹H, −0.758 for ¹⁷O, 1.231 for ¹¹⁵In, 1.344 for ⁶⁹Ga and 0.350 for ⁶⁷Zn, from PySCF's table. An atom's spin is that within its own sphere, so the atoms' spins add up to less than one, and H's small sphere holds only about 37% of a neutral H atom's. The spread is the share of the atoms over which the spin lies, by the participation ratio of their spins' sizes. The pattern's standard deviation is that in field of all the ESR lines together, resolved splittings included, from the couplings of all the cell's In, Ga and H, taken as those isotopes, over all directions, at a g of 2 and in a much greater field. It isn't one line's width, and where one nucleus gives most of it, ESR may see separate lines. In, Ga and Zn count as bonded to O within 2.65, 2.35 and 2.5 Å, and to H within 2.45, 2.2 and 2.25, and H to O within 1.3.", "film's_making": "The film is modelled by 8 cubic, periodic and stoichiometric cells of 180 atoms, with no surface and no hydrogen of their own. A learned potential cooled each from a melt, at 10 K/ps from 1,900 to 700 K, at no pressure. r²SCAN relaxed the cells to zero pressure, though a cube keeps a shear stress of about 1 GPa, and aged them: it put a vacancy (neutral, and +2) or a proton at each O, or a hydride beside each metal atom, relaxed, undid that and relaxed again, and kept any form that was over 0.04 eV lower with no O–O or metal–metal bond. A wider search can still find lower ones. A sputtered or ALD film isn't made so, and its structure may differ.", "known_errors": "Such a form is almost never the stable one, and many sites have none. Of about 2,100, 99% lay over the mean of the two neighbouring charges in HSE06, and a neutral H atom by 1.7 to 3.2 eV. In eight small radicals in r²SCAN, each element's largest principal values were on average within 3% of those of PySCF with all electrons. In another, whose spin lies in a p orbital of O, r²SCAN's isotropic part there was 50% too large, and HSE06's 4%. At a Zn with spin in its d shell, the core's term that is left out can exceed the isotropic coupling. In six defects' cells in r²SCAN, four k-points moved the largest isotropic coupling by at most 3%, though in three the gap closed, so a larger cell, which wasn't tried, might not hold the electron so. LAK's and HSE06's values are at r²SCAN's structure, and would differ at their own. No second code has repeated a film.", "lab_check": "Against the largest principal values at ten nuclei, of interstitial Zn in ZnSe, H in CaF₂, muonium in MgO and the radicals ZnH, GaO and InO, HSE06's median miss was 5%, with eight within 30%, which passes our bars of 15% and three quarters. r²SCAN's was 5%, and LAK's 6%. But the only Ga and In among them, in GaO and InO, were 46 and 68% too small in HSE06, 30 and 44% in r²SCAN, and 10 and 12% in LAK. We found no measured coupling of a vacancy, or in a film.", "series": "Hyperfine couplings: oxygen vacancies in amorphous In–Ga oxide (In:Ga = 3:1)", "cell": {"name": "cell 3, site 144", "atoms_with_no_defect": "In54 Ga18 O108", "side_Å": 13.35, "film's_density_g/cm³": 6.51}, "charge": "+1", "metals_about_the_vacant_site_in_the_perfect_film": "In2Ga", "atoms_within_4_Å_of_the_defect_or_described_below,_by_their_numbers_in_this_cell,_xyz_in_Å": "the vacant site: 0.00 0.00 0.00; Ga 60: 1.69 -0.50 0.38; O 75: -1.66 1.82 0.42; In 40: -1.13 0.77 2.13; O 112: -2.29 -0.80 -0.78; In 3: -1.04 -0.49 -2.36; Ga 71: -0.68 2.74 -0.81; O 93: -0.80 1.72 -2.36; O 165: 2.64 -0.98 -1.15; O 131: 1.71 -2.18 1.31; O 88: 2.82 0.47 1.47; O 162: -2.71 -0.54 1.92; O 86: 0.38 0.19 3.38; O 74: -0.04 -3.36 -0.68; O 160: 1.11 3.21 -0.63; O 140: 0.64 -1.18 -3.25; In 37: -3.51 0.81 -0.33; In 23: 1.53 -2.72 -1.94; In 50: -3.02 -2.14 0.62; Ga 59: 0.48 -3.63 1.08; In 53: 4.52 0.89 0.32; In 4: 3.55 -0.50 -3.17", "about_this_form": ["In r²SCAN this form's highest filled level lies over the conduction edge or within 0.6 eV of it, so in a larger cell the band may take its electrons."], "electrons": "one more than O²⁻, OH⁻, H⁻ and H₂ need", "spin's_spread": {"r²SCAN": 0.032, "LAK": 0.032, "HSE06": 0.028}, "atom_with_the_most_spin_in_its_sphere": {"r²SCAN": "Ga 60", "LAK": "Ga 60", "HSE06": "Ga 60"}, "nuclei,_which_are_any_H_and_the_atoms_with_the_most_spin_or_contact_density": [{"nucleus": "⁶⁹Ga of atom 60", "neighbours": "O at 1.85, 1.86 and 1.92 Å; nearest metal In at 3.16 Å", "from_the_defect_Å": 1.8, "in_the_perfect_film": "O at 1.82, 1.85, 1.85 and 1.93 Å; nearest metal In at 3.16 Å", "moved_from_there_Å": 0.07, "spin_in_s,_p_and_d": {"r²SCAN": "0.114 0.109 0.001", "LAK": "0.119 0.106 0.000", "HSE06": "0.119 0.111 0.004"}, "isotropic_coupling_MHz": {"r²SCAN": 2199, "LAK": 2332, "HSE06": 2264}, "principal_values_MHz": {"r²SCAN": [2129, 2131, 2338], "LAK": [2257, 2259, 2480], "HSE06": [2192, 2193, 2408]}}, {"nucleus": "¹⁷O of atom 165", "neighbours_(and_how_many_O_each_metal_has)": "Ga at 1.86 Å (3 O), In at 2.21 Å (6 O), In at 2.27 Å (5 O)", "from_the_defect_Å": 3.04, "in_the_perfect_film": "Ga at 1.85 Å (4 O), In at 2.24 Å (6 O), In at 2.25 Å (5 O)", "moved_from_there_Å": 0.14, "spin_in_s,_p_and_d": {"r²SCAN": "0.005 0.057 0.000", "LAK": "0.005 0.063 0.000", "HSE06": "0.005 0.056 0.000"}, "isotropic_coupling_MHz": {"r²SCAN": -44.7, "LAK": -46.9, "HSE06": -44.8}, "principal_values_MHz": {"r²SCAN": [-32.9, -33.4, -67.8], "LAK": [-34.9, -35.6, -70.1], "HSE06": [-33.0, -33.6, -67.9]}}, {"nucleus": "¹⁷O of atom 131", "neighbours_(and_how_many_O_each_metal_has)": "Ga at 1.92 Å (4 O), Ga at 1.92 Å (3 O), In at 2.39 Å (7 O), In at 2.44 Å (6 O)", "from_the_defect_Å": 3.07, "in_the_perfect_film": "Ga at 1.91 Å (4 O), Ga at 1.93 Å (4 O), In at 2.30 Å (5 O), In at 2.42 Å (7 O)", "moved_from_there_Å": 0.07, "spin_in_s,_p_and_d": {"r²SCAN": "0.005 0.050 0.000", "LAK": "0.005 0.055 0.000", "HSE06": "0.005 0.049 0.000"}, "isotropic_coupling_MHz": {"r²SCAN": -44.6, "LAK": -46.6, "HSE06": -45.5}, "principal_values_MHz": {"r²SCAN": [-34.4, -34.5, -65.0], "LAK": [-36.3, -36.4, -67.2], "HSE06": [-35.2, -35.5, -65.8]}}, {"nucleus": "¹¹⁵In of atom 40", "neighbours": "O at 2.04, 2.06, 2.07 and 2.07 Å; nearest metal In at 3.42 Å", "from_the_defect_Å": 2.53, "in_the_perfect_film": "O at 2.08, 2.10, 2.15, 2.15 and 2.24 Å; nearest metal In at 3.34 Å", "moved_from_there_Å": 0.3, "spin_in_s,_p_and_d": {"r²SCAN": "0.004 0.003 0.004", "LAK": "0.002 0.001 0.005", "HSE06": "0.004 0.004 0.004"}, "isotropic_coupling_MHz": {"r²SCAN": 107, "LAK": 50, "HSE06": 115}, "principal_values_MHz": {"r²SCAN": [99, 101, 121], "LAK": [42, 44, 64], "HSE06": [106, 107, 131]}}, {"nucleus": "¹¹⁵In of atom 4", "neighbours": "O at 2.07, 2.12, 2.17, 2.27 and 2.30 Å; nearest metal Ga at 3.10 Å", "from_the_defect_Å": 4.79, "in_the_perfect_film": "O at 2.08, 2.14, 2.18, 2.25 and 2.31 Å; nearest metal Ga at 3.09 Å", "moved_from_there_Å": 0.11, "spin_in_s,_p_and_d": {"r²SCAN": "0.002 0.001 0.001", "LAK": "0.001 0.000 0.001", "HSE06": "0.002 0.001 0.001"}, "isotropic_coupling_MHz": {"r²SCAN": 51.4, "LAK": 36.2, "HSE06": 45.7}, "principal_values_MHz": {"r²SCAN": [49.8, 50.5, 53.9], "LAK": [34.6, 35.2, 38.6], "HSE06": [44.0, 44.6, 48.5]}}, {"nucleus": "¹¹⁵In of atom 53", "neighbours": "O at 2.02, 2.10, 2.16, 2.21 and 2.28 Å; nearest metal In at 2.97 Å", "from_the_defect_Å": 4.62, "in_the_perfect_film": "O at 2.02, 2.10, 2.16, 2.22 and 2.25 Å; nearest metal In at 2.97 Å", "moved_from_there_Å": 0.03, "spin_in_s,_p_and_d": {"r²SCAN": "0.003 0.000 0.000", "LAK": "0.002 0.000 0.000", "HSE06": "0.003 0.001 0.000"}, "isotropic_coupling_MHz": {"r²SCAN": 89.4, "LAK": 69.4, "HSE06": 83.7}, "principal_values_MHz": {"r²SCAN": [88.1, 88.3, 91.7], "LAK": [67.9, 68.3, 71.9], "HSE06": [82.3, 82.5, 86.5]}}], "ESR_pattern's_standard_deviation_mT": {"whole": {"r²SCAN": 90.2, "LAK": 94.1, "HSE06": 92.5}, "without_the_nucleus_that_adds_most": {"r²SCAN": 19.9, "LAK": 12.9, "HSE06": 18.9}}, "run_times": ["r²SCAN single point with spin, and hyperfine couplings, in VASP (179 atoms): 1,581 s on 16 vCPUs (Intel Xeon).", "LAK single point with spin, and hyperfine couplings, in VASP (179 atoms): 4,706 s on 16 vCPUs (AMD EPYC).", "HSE06 single point with spin, and hyperfine couplings, in VASP (179 atoms): 4,022 s on 32 vCPUs (AMD EPYC)."]}